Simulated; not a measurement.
{"formula": "Ta13Mo3", "space_group": "Amm2", "property": "plasma frequency and Fermi velocity", "method": {"name": "r²SCAN", "program": "The DFT code and BoltzTraP2 26.3.1", "known_error": "In our tests on 28 metals, its plasma frequencies missed the measured ones by 13% in the median and were mostly too high, most of all in the magnets Fe and FeSn, at 1.7 and 2.6 times the measured."}, "notes": ["BoltzTraP2 interpolated the bands from 317 irreducible k-points. The sums over the Fermi surface are at 300 K, without spin–orbit coupling. The plasma frequency is Drude's, unscreened. All electrons are taken to have one mean free path λ, which isn't calculated. Correlations that make electrons heavier are left out."], "values": {"plasma_frequency_eV": 6.8, "rms_fermi_velocity_1e5_m_per_s": 5.37, "resistivity_times_mean_free_path_1e-16_ohm_m2": 6.09, "lowest_plasma_frequency_eV": 6.68, "highest_plasma_frequency_eV": 6.93, "resistivity_times_mean_free_path_along_best_axis_1e-16_ohm_m2": 5.83, "resistivity_times_mean_free_path_along_worst_axis_1e-16_ohm_m2": 6.3}, "structure": {"cell": {"a": 6.521, "b": 9.2, "c": 9.355}, "sites": [["Ta", "2a", 0, 0, 0], ["Ta", "2a", 0, 0, 0.492], ["Ta", "2b", 0.5, 0, 0.0022], ["Ta", "4c", 0.2529, 0, 0.7456], ["Ta", "4d", 0, 0.2419, 0.2466], ["Ta", "4e", 0.5, 0.2415, 0.2478], ["Ta", "8f", 0.2537, 0.2452, 0.4978], ["Mo", "2b", 0.5, 0, 0.497], ["Mo", "4c", 0.2512, 0, 0.2477]], "relaxed_in": "r²SCAN", "starting_structure": "a calculated one from the Alexandria database"}, "ground_state": {"method": "r²SCAN", "program": "dft", "energy_above_hull_meV_per_atom": 39, "magnetic_order": "none"}, "notes_on_the_results": {"notes": ["The plasma frequency is 6.93 eV along a, 6.77 along c and 6.68 along b, with a root mean square of 6.80. On their own k-mesh, these sums have 1.08 states per eV and atom at the Fermi level.", "The resistivity times λ is 5.83 × 10⁻¹⁶ Ω m² along a, 6.15 along c and 6.30 along b, with a harmonic mean of 6.09."]}, "run_times": {"this_property": ["r²SCAN single point with band energies, 5 runs (16 atoms, 150 k-points): from 16 s (bands at 54 k-points) to 46 s (bands at 320 k-points) on 16 vCPUs (AMD EPYC), summing to 2.7 min.", "BoltzTraP2, band interpolation and Boltzmann transport, 3 runs (16 atoms, 17 bands): from 7 s (317 irreducible k-points) to 10 s (124 irreducible k-points) on 4 vCPUs (Intel Xeon), summing to 25 s.", "Together these used 45 vCPU-minutes."]}}